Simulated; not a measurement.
{"formula": "ZrPdSn", "space_group": "F-43m", "property": "lattice thermal conductivity", "of": {"temperature_K": 600}, "method": {"name": "the phonons' Boltzmann equation with three-phonon, four-phonon and isotope scattering, and wave-like tunnelling between branches, on forces from r²SCAN", "program": "The DFT code, phono3py 4.13 and FourPhonon 1.3, with our own scripts for the force constants", "known_error": "In our test of r²SCAN near 300 K on 44 crystals that are bonded in three dimensions, it lay typically 13% above single crystals' measured values and 50% above polycrystals', and one in ten was off by a factor of 2."}, "notes": ["The crystal is taken as perfectly ordered, and any mixing of its elements on one kind of site, as in a solid solution, would usually lower the conductivity, and greatly if their masses differ widely.", "The conductivity is a mean over directions, for the perfect lattice as it is at 0 K, whether or not that survives to this temperature.", "The force constants were fitted to the forces in 78 randomly displaced supercells, with Born charges found by perturbation theory with r²SCAN.", "The strongest bonds set the cubic forces' share, which says little of a loosely held atom.", "The carriers' medians are weighted by the heat that each mode carries, and that of the free path needn't be the product of the other two. These medians follow whichever modes still carry the heat, so more scattering can raise them.", "Branches are counted from the lowest at each wavevector.", "The phonons' mesh has 4,913 wavevectors, and a listed mode's share of the heat is that of all its equivalent wavevectors together. The modes nearest Γ also stand for the longer waves that the mesh misses, so their shares, and those of the lowest frequencies, depend on the mesh.", "Tunnelling between branches is in the conductivity, and is left out of the shares of the heat and of the medians.", "The grains' walls are taken to scatter every phonon.", "Wavevectors q are in the reciprocal axes of the conventional cell.", "The values leave out spin–orbit coupling.", "The remaining notes are on the crystal's structure and ground state.", "In an intermetallic compound, boride, carbide or silicide of a transition metal, the gap in r²SCAN can be too wide as well as too narrow."], "caution": "The crystal's structure or ground state is in some doubt; see the notes after the results.", "values": {"conductivity_W_per_m_K": 7.3, "isotopically_pure_conductivity_W_per_m_K": 7.6, "conductivity_in_100_nm_grains_W_per_m_K": 5.0, "frequency_below_which_heat_is_carried_in_100_nm_grains_cm-1": {"50%": 88, "90%": 160}, "percent_of_heat_by_the_lowest_three_branches_in_100_nm_grains": 80, "lattice_thermal_diffusivity_mm2_per_s": 3.8, "isochoric_heat_capacity_MJ_per_m3_K": 1.91, "heat_carriers": {"median_free_path_nm": 22, "median_speed_km_per_s": 2.5, "median_lifetime_ps": 8.0, "percent_of_heat_capacity_that_carries_half_the_heat": 2.6}, "frequency_below_which_heat_is_carried_cm-1": {"50%": 74, "90%": 151}, "percent_of_heat_by_frequency_cm-1": {"0 to 20": 8, "20 to 40": 17, "40 to 60": 15, "60 to 80": 15, "80 to 100": 16, "100 to 120": 9, "120 to 140": 6, "140 to 160": 6, "160 to 180": 5, "over 180": 3}, "percent_of_heat_by_branch": {"1": 27, "2": 24, "3": 34, "4": 4, "5": 3, "6": 5, "7 to 9": 2}, "modes_that_carry_the_most_heat": [{"branch": 3, "at": "q = (1/17, 1/17, 1/17)", "equivalent_wavevectors": 8, "frequency_cm-1": 28, "speed_km_per_s": 5.1, "lifetime_ps": 63, "percent_of_heat": 4.4}, {"branch": 3, "at": "q = (3/17, 1/17, 1/17)", "equivalent_wavevectors": 24, "frequency_cm-1": 51, "speed_km_per_s": 4.8, "lifetime_ps": 24, "percent_of_heat": 3.1}, {"branch": 2, "at": "q = (1/17, 1/17, 1/17)", "equivalent_wavevectors": 8, "frequency_cm-1": 14, "speed_km_per_s": 2.6, "lifetime_ps": 160, "percent_of_heat": 2.8}, {"branch": 1, "at": "q = (1/17, 1/17, 1/17)", "equivalent_wavevectors": 8, "frequency_cm-1": 14, "speed_km_per_s": 2.6, "lifetime_ps": 160, "percent_of_heat": 2.8}, {"branch": 3, "at": "q = (2/17, 0, 0)", "equivalent_wavevectors": 6, "frequency_cm-1": 30, "speed_km_per_s": 4.8, "lifetime_ps": 63, "percent_of_heat": 2.7}, {"branch": 3, "at": "q = (2/17, 2/17, 0)", "equivalent_wavevectors": 12, "frequency_cm-1": 44, "speed_km_per_s": 4.9, "lifetime_ps": 24, "percent_of_heat": 1.8}, {"branch": 3, "at": "q = (5/17, 3/17, 1/17)", "equivalent_wavevectors": 48, "frequency_cm-1": 88, "speed_km_per_s": 4.2, "lifetime_ps": 8.4, "percent_of_heat": 1.5}, {"branch": 2, "at": "q = (2/17, 0, 0)", "equivalent_wavevectors": 6, "frequency_cm-1": 18, "speed_km_per_s": 2.8, "lifetime_ps": 96, "percent_of_heat": 1.4}], "heat_capacity_weighted_anharmonic_linewidth_percent_of_frequency": 0.9, "cubic_forces_at_classical_thermal_displacements_percent_of_harmonic": 19, "four_phonon_percent_of_heat_carrying_phonons_scattering": 10, "tunnelling_percent_of_conductivity": 1}, "structure": {"cell": {"a": 6.357}, "sites": [["Zr", "4a", 0, 0, 0], ["Pd", "4c", 0.25, 0.25, 0.25], ["Sn", "4b", 0.5, 0.5, 0.5]], "relaxed_in": "r²SCAN", "starting_structure": "a calculated one from the Materials Project"}, "ground_state": {"method": "r²SCAN", "program": "dft", "energy_above_hull_meV_per_atom": 0, "magnetic_order": "none"}, "notes_on_the_results": {"notes": ["The conductivity would be 14% higher without four-phonon scattering, and 2% lower in the relaxation-time approximation.", "Our own correction for the longest sound waves, which phono3py's mesh samples poorly, gives 8% of the conductivity.", "By the fitted force constants, the lowest optical mode at Γ is 173 cm⁻¹, with 62% of its kinetic energy on Sn, 21% on Zr and 16% on Pd; and the lowest mode of the waves that double the cell, at L, is 90 cm⁻¹, moving the atoms mostly across the wavevector, with 49% of its kinetic energy on Pd, 34% on Sn and 17% on Zr. A mode can be low because its atoms are heavy, so these shares needn't show which atom is held most loosely.", "A separate calculation of its harmonic spectrum, by frozen waves, found no imaginary mode at its own wavevectors.", "The remaining notes are on the crystal's structure and ground state.", "Learned potentials relaxed some other structures of this formula and put them higher, and DFT didn't calculate them, so one may still be lower."]}, "run_times": {"this_property": ["Drawing of randomly displaced supercells: 1 s on 4 vCPUs (AMD EPYC).", "r²SCAN single point, 74 runs: from 15 s (21 atoms, 16 k-points) to 42 s (27 atoms, 16 k-points) on 4 vCPUs (AMD EPYC), summing to 33 min.", "r²SCAN single point, 8 runs (30 atoms): from 11 s (16 k-points) to 23 s (30 k-points) on 16 vCPUs (AMD EPYC), summing to 2.2 min.", "r²SCAN DFPT permittivity and Born charges with their ground state (3 atoms, 7×7×7 k-mesh, further k-points of its own for the field's response): 15 s on 4 vCPUs (AMD EPYC).", "phono3py and FourPhonon, phonon Boltzmann transport with three-phonon scattering and randomly sampled four-phonon processes, after a fit of force constants to given forces (3 atoms, 4,913 three-phonon q-points): 2.1 min on 16 vCPUs (AMD EPYC).", "Together these used 3.4 vCPU-hours."]}}